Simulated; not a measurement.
{"formula": "SrLaSbTe", "space_group": "R3m", "property": "point defect", "of": {"defect": "Li on Sr's site"}, "method": {"name": "r²SCAN+rVV10 supercell at one k-point, searched from several starting structures in PBEsol, corrected for its size, and set against HSE06's band edges", "program": "VASP 6.6.1, with our DFT code for the band edges and the permittivity, and pydefect 0.10.1 for the correction", "known_error": "Twenty-four acceptors' levels were 0.26 eV from measured ones on average, and mostly too deep; formation energies were 0.5 eV off for Schottky and Frenkel pairs, nearly all in halides, and a like calculation of neutral oxygen vacancies was 0.8 eV off."}, "notes": ["Charges from +1 to −1 were calculated, in a supercell of 48 atoms whose images lie 12.4 Å apart. There, at one mean-value k-point, away from Γ, VASP relaxed eight defect structures with PBEsol, and then, with r²SCAN+rVV10, the best at each charge that the defect held. A relaxation stops, often at its first step in the second functional, once it is predicted to gain under 4 meV more in the first or 8 meV in the second, and that gain is counted. One that runs out of steps may have up to 50 meV left. The size correction (after Kumagai and Oba) uses a static permittivity of 14.7 to 19.0 by axis.", "Only the nearest neighbours are listed, so longer bonds may be left out.", "The remaining notes are on the crystal's structure and ground state.", "Without spin–orbit coupling, a narrow gap in r²SCAN+rVV10 of a compound of Sb, Te, Hg or Tl can be too wide as well as too narrow.", "With spin–orbit coupling a gap in r²SCAN+rVV10 is usually too narrow, so it needn't be nearer the real one than the gap without."], "caution": "Some of these results are doubtful; see the notes after them.", "structure": {"cell": {"a": 4.674, "c": 22.954}, "sites": [["Sr", "3a", 0, 0, 0], ["La", "3a", 0, 0, 0.4928], ["Sb", "3a", 0, 0, 0.7514], ["Te", "3a", 0, 0, 0.2448]], "relaxed_in": "r²SCAN+rVV10", "starting_structure": "a calculated one from the Alexandria database"}, "values": {"host_band_gap_eV": 0.91, "stable_charges": [0, -1], "transition_levels": [{"charges": "0/-1", "above_valence_band_eV": 0.03, "below_conduction_band_eV": 0.89, "kind": "shallow acceptor"}], "formation_energy_with_fermi_level_at_valence_band_top_eV": {"0": 1.29, "-1": 1.32}, "formation_energy_with_fermi_level_in_mid_gap_eV": 0.87, "growth_for_these_energies": {"favours_the_defect": "most", "chemical_potentials_from_elements_at_0_K_eV": {"Li": -1.05, "Sr": -2.64}, "in_equilibrium_with": ["the phases into which the crystal would decompose, in its place", "solid LaSb from the Materials Project", "solid SrTe from the Materials Project", "solid Li₂Te from the Materials Project", "solid LaSbTe from the Materials Project"]}}, "ground_state": {"method": "r²SCAN+rVV10", "program": "our DFT code", "energy_above_hull_meV_per_atom": 66, "magnetic_order": "none"}, "notes_on_the_results": {"notes": ["Aligned by the mean electrostatic potential, HSE06's valence-band top lies 0.13 eV below r²SCAN+rVV10's, and its conduction-band bottom 0.06 eV above r²SCAN+rVV10's, whose gap is 0.73 eV with the supercell's settings. These values leave out spin–orbit coupling, which narrows the ground state's gap by 0.20 eV. Unless it is said below, a deep level stays put while those edges move, so its depth changes by that edge's shift.", "The level (0/−1) is shallow: no deeper state of its hole was found by a search that began in PBEsol, and a hydrogen-like model with a calculated band mass of 0.58 free-electron masses binds it by roughly 0.026 eV.", "At a charge of −1, it has 3 Sb at 2.89 Å, where Sr had 3 Sb at 3.33 Å and 3 Te at 3.38 Å (of which 3 Te are now 3.96 Å away), and lies 0.8 Å off the site.", "These energies put the crystal 66 meV per atom above its competing phases of other formulas, so it is taken as level with them, which narrows the chemical potentials' range or fixes them.", "Much of the conduction-band bottom lies on La, whose 4f levels r²SCAN+rVV10 misplaces, so the defect's levels are less sure than usual.", "No growth is in equilibrium with so unstable a crystal. Its own atoms' chemical potentials are on average 0.07 eV higher than those that are used, and one element's may be many times that, which would shift the formation energies, but not the levels."]}, "run_times": {"this_property": ["Our DFT code, r²SCAN single point, 2 runs (4 atoms): 5 s (64 k-points) and 9 s (256 k-points) on 4 vCPUs (AMD EPYC).", "Our DFT code, r²SCAN single point with band energies, 3 runs (4 atoms): from 6 s (108 k-points, bands at 4 k-points) to 13 s (196 k-points, bands at 98 k-points) on 4 vCPUs (AMD EPYC), summing to 27 s.", "Our DFT code, HSE06 single point (4 atoms, 108 k-points): 15 s on 16 vCPUs (AMD EPYC).", "Our DFT code, r²SCAN DFPT Γ-point phonons, permittivity and Born charges with their ground state (4 atoms, 196 k-points, further k-points of its own for the field's response): 38 s on 16 vCPUs (AMD EPYC).", "pydefect, finite-size charge corrections, 7 runs: 2 to 3 s each on 4 vCPUs (AMD EPYC), summing to 15 s.", "Its runs, timed or not, include those on the perfect crystal, and any on an element, but not those behind its hull of competing phases."]}}